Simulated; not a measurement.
{"material": "VIr₃ on AlN(000-1)", "family": "contacts to nitride semiconductors", "design": {"semiconductor": "AlN", "face": "(000-1)", "contact": "VIr3"}, "name": "VIr₃ on AlN(000-1)", "semiconductor": "AlN", "semiconductor_face": "(000-1)", "contact": "VIr3", "contact_structure": "relaxed from COD 1538096", "contact_space_group": "Pm-3m", "spin": "none, so any magnetic order is left out", "terminating_element": null, "segregated_element": null, "method": "Periodic cells of alternating semiconductor and contact, each with two interfaces and its own orientation of the contact, which takes the strain. The learned potential PET-MAD chose each cell's endings and arrangement. Our DFT code then relaxed all but the semiconductor's middle in r²SCAN (PAW, 480 eV). A barrier joins r²SCAN's Fermi level to the bulk's HSE06 band edges through the electrostatic potential in that middle, with spin–orbit coupling in the valence edge. It is the named face's, and the interface energy is the mean of that face's and the opposite one's. The interface energy is against the bulk semiconductor and the strained contact, whose strain energy is the learned potential's, at the chemical potentials given, which are in the middle of any range that is left free, and against the pure element for any added atoms. That with no reservoir has each cell at the potentials that favour it least, of those that the two crystals allow. A relaxation has settled once its forces are under 0.12 eV/Å and the next step promises under 0.03 eV, or once they are under 0.35 eV/Å and two steps have gained under 0.03 eV.", "check_against_measurements": {"summary": "This method failed its comparison with measurements on such contacts. Against published electron barriers of 13 contacts on GaN and AlN, it was 1.16 eV off (root mean square), though studies of n-type and p-type layers differ by more than that among themselves. Within one study, the difference between two contacts was 1.00 eV off, which is worse than the 0.42 eV of predicting none. AlGaN₂, BN, most compounds and interface energies are unchecked. That comparison came before the search was made to favour stoichiometric faces, and a rerun of most of its cases was still worse than predicting none. The calculated gaps of GaN and AlN are 3.15 and 5.61 eV, against a measured 3.43 (Liu et al., MRS Proceedings) and 6.02 (Physical Review B 82, 075208, 2010). So these values are this method's, and aren't known to be a real contact's.", "properties": {}}, "notes": ["with one cell, the barrier is that of the arrangement found, and another search could give a different one", "on this polar face the barrier is rough, as the potential's slope in the semiconductor's middle is followed in a straight line to the face", "every interface is clean and at 0 K; the search lets the outer 3 to 4 Å of each crystal mix, which for a reactive metal can take up most or all of the contact, as that may be only 11 Å thick", "the search is short and can miss the lowest arrangement, and the barriers have no image lowering or band bending", "the k-mesh is shifted to leave out the zone's centre, so states at a band's very edge aren't sampled; a negative barrier means that the Fermi level lies in the band, and its size is rough", "VASP supplied the band edges' small steps from the k-mesh to the true extrema, and the spin–orbit shift", "in choosing the cells, any more or less N than a stoichiometric face has was priced at whichever end of the semiconductor's range of chemical potentials favours it least", "the search could add or remove outer atoms, so the element that meets the contact needn't be the one that usually ends this face"], "electron_barrier_eV": 2.07, "hole_barrier_eV": 3.53, "hse06_band_gap_eV": 5.61, "interface_energy_J_per_m2": 2.55, "interface_energy_with_no_reservoir_J_per_m2": 2.55, "values_are": "means over the cells", "cells_without_a_result": 0, "barrier_standard_error_eV": 0.27, "barrier_standard_error_is": "from the 0.27 eV by which such a contact's cells usually scatter", "chemical_potentials_against_the_elements_eV": {"Al": -1.63, "N": -1.63, "V": -1.07, "Ir": -0.36}, "cells": [{"contact_face": "(111)", "contact_strains_percent": [-0.1, -0.1], "area_angstrom2": 25.1, "formula": "Al27Ir18N27V6", "electron_barrier_eV": 2.07, "hole_barrier_eV": 3.53, "interface_energy_J_per_m2": 2.55, "rough_electron_barrier_at_the_opposite_face_eV": 3.5, "k_mesh": [6, 6, 1], "largest_force_eV_per_angstrom": 0.021, "relaxation_settled": true, "thickest_mixed_layer_angstrom": 0.0, "contact_atoms": 24, "contact_atoms_over_3.6_angstrom_from_the_semiconductors": 16, "structure_from_the_learned_potential": {"lattice_angstrom": [[4.659, 2.69, 0.0], [-4.659, 2.69, 0.0], [-1.566, 0.91, 35.974]], "species": ["V", "Ir", "Ir", "Ir", "V", "Ir", "Ir", "Ir", "Al", "Al", "Al", "N", "N", "N", "Al", "Al", "Al", "N", "N", "N", "Al", "Al", "Al", "N", "N", "N", "Al", "Al", "Al", "N", "N", "N", "Al", "Al", "Al", "N", "N", "N", "Al", "Al", "Al", "N", "N", "N", "Al", "Al", "Al", "N", "N", "N", "Al", "Al", "Al", "N", "N", "N", "Al", "Al", "Al", "N", "N", "N", "V", "Ir", "Ir", "Ir", "Ir", "Ir", "Ir", "V", "V", "Ir", "Ir", "Ir", "V", "Ir", "Ir", "Ir"], "cartesian_positions_angstrom": [[0.015, 3.57, -14.841], [2.326, 2.239, -14.915], [0.011, 0.863, -14.915], [-2.3, 2.238, -14.915], [-3.095, 3.575, -12.804], [-0.743, 4.902, -12.73], [1.541, 3.566, -12.73], [-0.759, 2.256, -12.727], [-1.505, 2.679, -10.292], [-0.033, 5.345, -10.292], [1.538, 2.734, -10.29], [1.553, 0.895, -9.78], [-1.554, 0.896, -9.641], [-0.0, 3.587, -9.601], [1.552, 0.897, -7.793], [-1.553, 0.897, -7.746], [-0.0, 3.586, -7.726], [1.557, 2.676, -7.176], [-1.568, 2.694, -7.175], [0.01, 0.01, -7.175], [-1.559, 2.691, -5.268], [0.005, 0.005, -5.268], [1.555, 2.683, -5.269], [1.553, 0.896, -4.674], [-1.554, 0.896, -4.685], [-0.0, 3.586, -4.689], [1.553, 0.897, -2.781], [-1.553, 0.897, -2.781], [0.0, 3.586, -2.781], [-1.553, 2.69, -2.193], [0.0, 0.0, -2.193], [1.553, 2.69, -2.193], [-1.553, 2.69, -0.294], [0.0, 0.0, -0.294], [1.553, 2.69, -0.294], [1.553, 0.897, 0.294], [-1.553, 0.897, 0.294], [0.0, 3.586, 0.294], [1.553, 0.897, 2.193], [-1.553, 0.897, 2.193], [0.0, 3.586, 2.193], [-1.553, 2.69, 2.781], [0.0, 0.0, 2.781], [1.553, 2.69, 2.781], [-1.552, 2.69, 4.671], [0.0, 0.0, 4.671], [1.554, 2.689, 4.671], [1.553, 0.894, 5.282], [-1.554, 0.897, 5.282], [0.002, 3.587, 5.282], [0.004, 3.59, 7.164], [-1.557, 0.898, 7.164], [-3.105, 3.582, 7.164], [-1.542, 2.694, 7.784], [1.552, 2.678, 7.784], [-0.008, 0.007, 7.785], [-1.494, 2.718, 9.661], [1.551, 2.625, 9.662], [-0.051, 0.033, 9.664], [-3.095, 3.51, 10.255], [0.062, 3.628, 10.256], [3.037, 3.615, 10.256], [-3.095, 1.792, 11.775], [-0.647, 3.221, 12.321], [3.748, 3.2, 12.321], [1.569, 1.636, 12.322], [-1.555, 1.886, 14.449], [0.863, 3.087, 14.452], [0.695, 0.394, 14.452], [3.108, 1.79, 14.376], [0.001, 1.79, 16.589], [0.005, 4.466, 16.667], [2.34, 3.149, 16.667], [-2.344, 3.14, 16.667], [-3.105, 1.789, 18.777], [1.554, 1.813, 18.862], [-0.796, 3.128, 18.863], [-0.759, 0.436, 18.864]]}, "structure_relaxed_in_r2scan": {"lattice_angstrom": [[4.659, 2.69, 0.0], [-4.659, 2.69, 0.0], [-1.536, 0.896, 35.952]], "species": ["V", "Ir", "Ir", "Ir", "V", "Ir", "Ir", "Ir", "Al", "Al", "Al", "N", "N", "N", "Al", "Al", "Al", "N", "N", "N", "Al", "Al", "Al", "N", "N", "N", "Al", "Al", "Al", "N", "N", "N", "Al", "Al", "Al", "N", "N", "N", "Al", "Al", "Al", "N", "N", "N", "Al", "Al", "Al", "N", "N", "N", "Al", "Al", "Al", "N", "N", "N", "Al", "Al", "Al", "N", "N", "N", "V", "Ir", "Ir", "Ir", "Ir", "Ir", "Ir", "V", "V", "Ir", "Ir", "Ir", "V", "Ir", "Ir", "Ir"], "cartesian_positions_angstrom": [[-0.019, 3.585, -14.821], [2.302, 2.238, -14.918], [-0.007, 0.882, -14.919], [-2.336, 2.247, -14.924], [-3.113, 3.584, -12.831], [-0.762, 4.923, -12.738], [1.518, 3.563, -12.743], [-0.803, 2.265, -12.738], [-1.512, 2.68, -10.293], [-0.028, 5.348, -10.294], [1.544, 2.729, -10.296], [1.553, 0.896, -9.754], [-1.551, 0.896, -9.64], [0.002, 3.585, -9.607], [1.554, 0.896, -7.803], [-1.551, 0.896, -7.756], [0.002, 3.586, -7.74], [1.558, 2.677, -7.168], [-1.564, 2.692, -7.169], [0.011, 0.008, -7.168], [-1.558, 2.691, -5.274], [0.006, 0.004, -5.273], [1.556, 2.683, -5.273], [1.554, 0.896, -4.669], [-1.552, 0.897, -4.678], [0.001, 3.586, -4.681], [1.553, 0.897, -2.781], [-1.553, 0.897, -2.781], [0.0, 3.586, -2.781], [-1.553, 2.69, -2.193], [0.0, 0.0, -2.193], [1.553, 2.69, -2.193], [-1.553, 2.69, -0.294], [0.0, 0.0, -0.294], [1.553, 2.69, -0.294], [1.553, 0.897, 0.294], [-1.553, 0.897, 0.294], [0.0, 3.586, 0.294], [1.553, 0.897, 2.193], [-1.553, 0.897, 2.193], [0.0, 3.586, 2.193], [-1.553, 2.69, 2.781], [0.0, 0.0, 2.781], [1.553, 2.69, 2.781], [-1.553, 2.69, 4.676], [-0.0, 0.0, 4.676], [1.553, 2.69, 4.676], [1.553, 0.896, 5.274], [-1.554, 0.897, 5.274], [0.0, 3.587, 5.274], [0.004, 3.589, 7.169], [-1.557, 0.899, 7.169], [-3.106, 3.582, 7.169], [-1.546, 2.693, 7.766], [1.552, 2.681, 7.766], [-0.007, 0.005, 7.766], [-1.497, 2.718, 9.663], [1.548, 2.627, 9.662], [-0.054, 0.035, 9.662], [-3.099, 3.521, 10.231], [0.052, 3.626, 10.23], [3.045, 3.612, 10.23], [-3.109, 1.797, 11.772], [-0.63, 3.236, 12.313], [3.724, 3.217, 12.313], [1.562, 1.621, 12.312], [-1.543, 1.863, 14.458], [0.836, 3.096, 14.459], [0.716, 0.415, 14.455], [3.104, 1.796, 14.336], [0.006, 1.787, 16.584], [0.004, 4.467, 16.647], [2.34, 3.15, 16.653], [-2.344, 3.14, 16.653], [-3.1, 1.794, 18.762], [1.561, 1.804, 18.848], [-0.79, 3.136, 18.849], [-0.768, 0.431, 18.85]]}}], "run_times": ["structure search with the learned potential PET-MAD, 2 runs (78 to 137 atoms): 591 to 628 s each on 16 vCPUs (AMD EPYC, Intel Xeon).", "r²SCAN relaxation in our DFT code (78 atoms): 159 s on 16 vCPUs (AMD EPYC).", "r²SCAN single point in our DFT code (78 atoms): 273 s on 16 vCPUs (AMD EPYC)."]}